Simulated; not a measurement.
{"material": "amorphous SiO₂/largely crystalline HfO₂ with an oxide layer of 50% Dy and 50% Ra, at 3.6×10¹⁴ cations/cm²", "family": "thinner and thicker dipole layers between amorphous silica and largely crystalline hafnia", "design": {"dopant": "Ra", "codopant": "Dy", "share": 50, "cations": 4}, "added_cations_1e14_per_cm2": {"Dy": 1.81, "Ra": 1.81}, "method": "Learned potentials made this structure. NEP89 quenched the two films, and PET-MAD relaxed them, and then, with every mass set to 25 u, melted the middle of the stack at 5000 K, held it at 3200 K for 4.5 ps, cooled it to 1400 K in 9 ps and then to 100 K, and relaxed it. r²SCAN in our DFT code at 500 eV (PAW, Γ point, dipole correction) then relaxed it for up to 12 steps, towards 0.12 eV/Å. Atoms tagged 0 stayed where the potentials put them, and those tagged 2 moved as one body. The undoped stacks' and crystalline oxides' values were calculated beforehand in our DFT code, with the same PAW files. A threshold shift is the vacuum step of a blank, which is the same stack with a layer of HfO₂, less this stack's. The learned potential is poor for open 4f shells, so it melted Y in place of Dy, and only the DFT relaxation tells the two apart. There Dy is trivalent, with its 4f electrons held in the core, so their levels are left out of the gap. The blank's layer has as many cations as this one. What HSE06 adds to the blank is taken from a blank with eight. No cell was tested for whether bonds still join the silica to the hafnia.", "check_against_measurements": "At this dose the method failed its check. With La, Al and Y, mean shifts from the blank were 0.165 V off, where predicting no shift gives 0.166, though the three came out in the measured order. From the stack with no layer, which wasn't the check's zero, they were 0.05 V off. The measured values were interpolated or scaled from other doses, and the other elements and quantities are unchecked at this one. Measured with Dy alone, in other stacks: about −0.25 V from a 1 nm cap, of which an unknown share reached the interface (Van Elshocht et al., Journal of Vacuum Science and Technology B 27, 209, 2009). No measured shift was compared for Ra.", "limits": "There is no silicon channel, gate metal or fixed charge, and the layer was put at the interface by hand. The potentials have no explicit long-range electrostatics. PET-MAD's energies favour large dipoles more than r²SCAN's do, so it probably exaggerates differences between layers. The slab's free faces can set its gap. The melt's height is fixed by an assumed volume for each oxide, which the added thickness mostly repeats.", "note": "This is one small glass. Its step scatters from glass to glass by 0.6 to 1.2 V, depending on the layer, so only the mean of many is a prediction. A state's shares are as our DFT code divides it among the atoms, and another division would give other shares.", "caution": "Some of these results are doubtful; see the notes after them.", "zero_of_the_shifts": "The blank only adds HfO₂ to HfO₂, which should shift nothing, yet its vacuum step lies 0.21 ± 0.05 V from that of the stack with no layer, for an unknown cause. So the zero of these shifts is unsure by about that much, and those from the blank were mostly more negative than the measured ones.", "threshold_shift_of_all_cells_V": {"mean": -0.518, "standard_error": 0.079, "cells": 128, "mean_from_the_stack_with_no_layer": -0.305}, "r2SCAN": {"vacuum_step_hafnia_less_silica_eV": -0.603, "slab_gap_eV": 4.236, "highest_filled_state_shares": {"Si": 0.0, "O": 0.92, "Hf": 0.02, "Ra": 0.05, "Dy": 0.01}, "lowest_empty_state_shares": {"Si": 0.04, "O": 0.5, "Hf": 0.4, "Ra": 0.04, "Dy": 0.01}, "threshold_shift_V": -0.975, "largest_force_left_eV_per_angstrom": 0.124, "dopants": {"Dy": {"effective_coordination_number": 5.43, "oxygen_bond_angstrom": 2.261, "share_of_its_oxygens_on_Si": 0.27, "share_of_its_oxygens_on_Hf": 0.82}, "Ra": {"effective_coordination_number": 6.08, "oxygen_bond_angstrom": 2.792, "share_of_its_oxygens_on_Si": 0.54, "share_of_its_oxygens_on_Hf": 0.77}}, "Si_O_Si_bridges": 44, "oxygens_on_one_Si": 8, "O_O_bonds": 0}, "structure_from_the_learned_potentials": {"cell_angstrom": [10.5, 10.5, 28.0], "elements": "Si O O O O Si O Si O O O O O O O O Si O O O O Si Si O Si Si Si Si O O O O O O O O O Si O O O Si Si O O O Si O Si Si Si Si O O Si O O O O O O O Si Si O O Si Si O Si O O O O O O O Hf O O O O O O Hf Hf Hf Hf Hf Hf Hf O O Hf Hf Hf Hf Hf Hf Hf Hf Hf Hf O O O O O Hf O O O Hf O O Hf O O O O O O O O O O O O O Hf O O Hf O O O O O Hf O O O O O O Ra O Ra Dy O Dy O O", "tags": "000001100110010111111111100010001000000110111110011101001001010011111110221112121112121112222121111112212212211121221112221222122211222211122112111111111", "positions_angstrom": [[9.438, 1.567, 7.392], [3.667, 6.087, 7.552], [10.252, 8.343, 5.772], [7.912, 2.169, 7.545], [0.241, 3.894, 8.674], [2.24, 5.762, 11.614], [2.242, 2.608, 15.253], [0.986, 3.529, 7.3], [6.335, 0.138, 7.307], [6.913, 5.439, 11.315], [4.541, 9.904, 10.768], [3.45, 8.221, 9.075], [4.907, 9.695, 5.415], [1.278, 2.268, 10.67], [9.073, 8.654, 8.271], [2.829, 2.15, 12.784], [2.258, 9.01, 13.885], [5.653, 1.369, 12.076], [1.09, 5.784, 10.444], [3.742, 3.801, 16.934], [3.13, 7.153, 11.379], [6.359, 6.8, 10.69], [6.571, 2.264, 13.115], [1.735, 5.616, 13.126], [10.317, 5.059, 9.765], [6.342, 1.71, 7.662], [2.511, 9.424, 8.485], [1.383, 8.343, 5.975], [10.32, 0.174, 11.246], [2.467, 2.821, 7.423], [5.47, 8.047, 7.355], [5.261, 2.635, 6.846], [7.596, 3.029, 12.123], [9.355, 0.16, 6.612], [1.267, 4.969, 6.626], [10.402, 2.577, 6.536], [9.43, 6.233, 9.012], [3.481, 10.419, 5.827], [10.253, 1.352, 8.786], [1.77, 10.304, 9.606], [5.343, 6.432, 9.489], [2.72, 5.62, 6.305], [1.882, 1.664, 13.998], [9.381, 4.506, 10.99], [5.977, 1.482, 9.311], [5.587, 7.751, 11.757], [2.715, 2.744, 11.272], [7.583, 8.795, 6.027], [6.082, 9.27, 6.492], [5.048, 1.0, 10.585], [4.131, 8.454, 11.568], [9.018, 7.692, 9.541], [2.229, 6.995, 5.542], [9.316, 9.399, 13.265], [9.071, 9.065, 6.683], [2.196, 9.582, 5.257], [3.015, 4.331, 11.241], [1.453, 8.596, 7.581], [3.56, 4.339, 5.639], [7.512, 7.732, 10.087], [3.37, 10.364, 7.467], [9.923, 8.147, 10.817], [4.518, 7.212, 8.364], [3.714, 2.834, 6.326], [7.442, 1.089, 13.874], [8.227, 5.116, 13.52], [10.294, 9.204, 11.967], [8.116, 4.564, 12.008], [1.814, 0.638, 18.302], [0.65, 0.917, 10.049], [3.768, 1.948, 10.364], [3.457, 1.497, 5.396], [0.372, 9.911, 20.717], [3.876, 2.137, 20.925], [2.118, 0.074, 14.411], [9.531, 0.795, 15.994], [7.07, 1.023, 17.492], [7.375, 0.664, 22.306], [5.636, 3.593, 18.902], [7.371, 9.91, 20.718], [6.654, 5.829, 16.673], [5.689, 6.181, 19.018], [2.261, 3.483, 19.042], [5.623, 7.071, 22.736], [7.444, 4.877, 18.524], [3.874, 0.663, 22.304], [9.007, 2.14, 17.473], [7.523, 9.886, 18.574], [2.161, 7.472, 17.238], [2.123, 8.502, 21.201], [9.124, 3.255, 21.221], [9.122, 4.629, 22.69], [2.125, 1.814, 22.741], [9.354, 0.721, 14.111], [5.624, 8.501, 21.201], [0.282, 9.773, 18.625], [2.302, 2.354, 17.327], [6.455, 5.532, 14.639], [5.577, 7.455, 17.521], [3.892, 4.961, 18.638], [3.699, 10.097, 18.582], [7.373, 5.921, 22.316], [3.873, 5.922, 22.315], [2.076, 6.056, 18.839], [9.123, 7.07, 22.736], [5.622, 9.876, 22.668], [5.591, 9.05, 19.053], [2.121, 4.629, 22.69], [5.625, 3.253, 21.222], [3.944, 8.809, 17.088], [3.911, 6.324, 17.024], [4.115, 1.164, 17.406], [0.373, 5.92, 22.314], [4.601, 5.662, 14.266], [3.872, 4.661, 20.736], [0.374, 0.664, 22.304], [9.282, 0.637, 18.754], [0.349, 3.116, 17.275], [3.685, 9.037, 13.045], [0.372, 4.662, 20.735], [5.623, 4.629, 22.69], [7.374, 4.663, 20.735], [2.159, 8.717, 19.05], [0.374, 2.139, 20.926], [9.126, 9.874, 22.669], [2.122, 7.07, 22.734], [5.968, 3.136, 14.34], [3.874, 7.385, 20.919], [0.372, 7.384, 20.918], [9.124, 8.5, 21.201], [9.2, 5.863, 18.174], [9.049, 3.481, 19.123], [2.125, 3.253, 21.221], [9.124, 1.813, 22.743], [7.373, 7.384, 20.918], [7.376, 2.139, 20.927], [1.123, 5.778, 16.552], [6.915, 7.392, 14.464], [0.398, 4.853, 18.471], [5.626, 1.814, 22.743], [2.125, 9.876, 22.67], [0.488, 8.627, 17.036], [9.093, 8.656, 19.107], [3.869, 9.91, 20.716], [2.267, 7.921, 15.052], [5.786, 9.524, 14.641], [0.338, 1.842, 13.564], [9.386, 7.146, 15.556], [5.684, 2.616, 16.81], [1.174, 8.775, 12.69], [2.726, 5.096, 14.991], [7.145, 8.66, 17.009], [7.684, 3.556, 16.93]]}, "structure_after_r2SCAN": {"cell_angstrom": [10.5, 10.5, 28.0], "elements": "Si O O O O Si O Si O O O O O O O O Si O O O O Si Si O Si Si Si Si O O O O O O O O O Si O O O Si Si O O O Si O Si Si Si Si O O Si O O O O O O O Si Si O O Si Si O Si O O O O O O O Hf O O O O O O Hf Hf Hf Hf Hf Hf Hf O O Hf Hf Hf Hf Hf Hf Hf Hf Hf Hf O O O O O Hf O O O Hf O O Hf O O O O O O O O O O O O O Hf O O Hf O O O O O Hf O O O O O O Ra O Ra Dy O Dy O O", "tags": "000001100110010111111111100010001000000110111110011101001001010011111110221112121112121112222121111112212212211121221112221222122211222211122112111111111", "positions_angstrom": [[9.438, 1.567, 7.392], [3.667, 6.087, 7.552], [10.252, 8.343, 5.772], [7.912, 2.169, 7.545], [0.241, 3.894, 8.674], [2.302, 5.816, 11.489], [2.404, 2.76, 15.03], [0.986, 3.529, 7.3], [6.335, 0.138, 7.307], [7.088, 5.672, 11.346], [4.507, 9.948, 10.558], [3.45, 8.221, 9.075], [4.907, 9.695, 5.415], [1.377, 2.309, 10.556], [9.073, 8.654, 8.271], [3.014, 2.247, 12.599], [2.288, 9.186, 13.668], [5.701, 1.223, 11.995], [1.122, 5.86, 10.348], [3.851, 4.081, 16.64], [3.176, 7.217, 11.322], [6.38, 6.914, 10.671], [6.63, 2.285, 12.867], [1.832, 5.62, 12.99], [10.35, 5.079, 9.737], [6.342, 1.71, 7.662], [2.511, 9.424, 8.485], [1.383, 8.343, 5.975], [10.347, 0.264, 11.257], [2.467, 2.821, 7.423], [5.47, 8.047, 7.355], [5.261, 2.635, 6.846], [7.301, 3.168, 11.694], [9.355, 0.16, 6.612], [1.267, 4.969, 6.626], [10.402, 2.577, 6.536], [9.43, 6.233, 9.012], [3.481, 10.419, 5.827], [10.253, 1.352, 8.786], [1.762, 10.298, 9.602], [5.354, 6.452, 9.5], [2.72, 5.62, 6.305], [1.962, 1.895, 13.764], [9.45, 4.46, 10.933], [6.065, 1.492, 9.284], [5.595, 7.907, 11.683], [2.821, 2.834, 11.1], [7.583, 8.795, 6.027], [6.082, 9.27, 6.492], [5.078, 1.008, 10.49], [4.119, 8.556, 11.452], [8.999, 7.694, 9.522], [2.229, 6.995, 5.542], [9.427, 9.458, 13.235], [9.071, 9.065, 6.683], [2.196, 9.582, 5.257], [3.088, 4.422, 11.019], [1.453, 8.596, 7.581], [3.56, 4.339, 5.639], [7.476, 7.85, 9.981], [3.37, 10.364, 7.467], [9.886, 8.184, 10.784], [4.518, 7.212, 8.364], [3.714, 2.834, 6.326], [7.79, 1.294, 13.46], [8.374, 4.775, 13.443], [10.324, 9.24, 11.897], [8.142, 4.541, 11.88], [1.914, 0.906, 17.965], [0.688, 0.96, 10.026], [3.872, 2.032, 10.205], [3.457, 1.497, 5.396], [0.487, 10.237, 20.372], [3.992, 2.464, 20.58], [1.897, 0.249, 14.092], [9.734, 1.166, 15.669], [7.214, 1.351, 17.157], [7.49, 0.991, 21.96], [5.769, 3.914, 18.566], [7.486, 10.237, 20.373], [6.798, 6.208, 16.429], [5.769, 6.523, 18.712], [2.371, 3.802, 18.74], [5.738, 7.398, 22.391], [7.547, 5.204, 18.182], [3.99, 0.99, 21.959], [9.092, 2.481, 17.118], [7.638, 10.188, 18.201], [2.273, 7.766, 16.963], [2.238, 8.828, 20.856], [9.239, 3.582, 20.876], [9.237, 4.956, 22.345], [2.24, 2.141, 22.396], [9.659, 0.928, 13.806], [5.739, 8.828, 20.856], [0.376, 10.067, 18.272], [2.394, 2.633, 17.079], [6.698, 5.531, 14.489], [5.67, 7.79, 17.199], [4.03, 5.272, 18.313], [3.801, 10.377, 18.26], [7.488, 6.248, 21.97], [3.988, 6.248, 21.97], [2.234, 6.377, 18.564], [9.238, 7.397, 22.391], [5.737, 10.202, 22.323], [5.711, 9.358, 18.707], [2.236, 4.956, 22.345], [5.74, 3.58, 20.877], [4.02, 9.106, 16.756], [4.032, 6.607, 16.666], [4.227, 1.499, 17.239], [0.488, 6.247, 21.969], [4.854, 5.669, 14.032], [3.986, 4.988, 20.391], [0.489, 0.991, 21.959], [9.401, 0.945, 18.364], [0.464, 3.424, 16.98], [3.735, 9.257, 12.892], [0.487, 4.989, 20.389], [5.738, 4.956, 22.344], [7.489, 4.99, 20.39], [2.256, 9.019, 18.731], [0.489, 2.466, 20.58], [9.241, 10.2, 22.324], [2.237, 7.397, 22.389], [5.983, 3.012, 14.147], [3.989, 7.712, 20.574], [0.488, 7.711, 20.572], [9.239, 8.827, 20.856], [9.328, 6.15, 17.873], [9.102, 3.765, 18.769], [2.24, 3.58, 20.876], [9.24, 2.14, 22.398], [7.488, 7.711, 20.573], [7.49, 2.466, 20.582], [1.271, 6.008, 16.324], [7.269, 7.25, 13.944], [0.538, 5.165, 18.148], [5.741, 2.14, 22.398], [2.24, 10.203, 22.324], [0.607, 8.894, 16.713], [9.188, 8.972, 18.761], [3.984, 10.236, 20.371], [2.311, 8.074, 14.8], [6.303, 9.512, 14.024], [0.471, 2.27, 13.281], [9.607, 7.236, 15.258], [5.77, 2.836, 16.476], [1.269, 8.808, 12.448], [2.945, 5.334, 14.838], [7.22, 8.991, 16.611], [7.748, 3.906, 16.508]]}, "notes_on_the_results": {"known_limit": "Where our DFT code holds a lanthanide's 4f shell in the core, it uses pslibrary's PAW files with an added f projector. That projector was set by agreement with VASP, so a repeat in VASP isn't wholly independent. "}, "run_times": ["melt and quench of 2 cells with the learned potential PET-MAD, 64 runs (153 atoms): 2,595 to 5,361 s each on 4 vCPUs (AMD EPYC, Intel Xeon).", "r²SCAN relaxation in our DFT code, 128 runs (153 atoms): 208 to 2,687 s each on 16 vCPUs (AMD EPYC, Intel Xeon).", "HSE06 single point in our DFT code, 4 runs (153 atoms): 413 to 945 s each on 16 vCPUs (AMD EPYC, Intel Xeon)."]}